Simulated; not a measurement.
{"formula": "C10H14Cu2I2N4Se2", "space_group": "P2_1/c", "property": "point defect", "of": {"defect": "I vacancy"}, "method": {"name": "DD-RSH-CAM supercell at one k-point, with the atoms held where r²SCAN+rVV10 left them after a search in PBEsol, and corrected for its size", "program": "VASP 6.6.1, with our DFT code for the band gap and the permittivities, and pydefect 0.10.1 for the correction", "known_error": "Seven anion vacancies' levels were 0.2 eV from measured ones on average."}, "notes": ["Charges from +3 to −1 were calculated, in a supercell of 136 atoms whose images lie 11.1 Å apart. There, at one mean-value k-point, away from Γ, VASP relaxed eleven defect structures with PBEsol, and then, with r²SCAN+rVV10, the best at each charge that the defect held. A relaxation stops, often at its first step in the second functional, once it is predicted to gain under 4 meV more in the first or 8 meV in the second, and that gain is counted. One that runs out of steps may have up to 50 meV left. The size correction (after Kumagai and Oba) uses a static permittivity of 4.5 to 5.1 by axis.", "The remaining notes are on the crystal's structure and ground state.", "r²SCAN binds monovalent Cu in halides too weakly against divalent Cu and the metal, by 0.3 to 0.5 eV for each Cu atom in our tests against measurement. So it makes the real CuCl, CuBr and CuI unstable, and halides with less Cu too stable.", "r²SCAN+rVV10 puts Cu's and Ag's filled d levels too high, so such a compound's gap is typically 0.6 to 1.1 eV too narrow, and can close."], "structure": {"cell": {"a": 9.788, "b": 10.547, "c": 7.909, "beta": 102.94}, "sites": [["Cu", "4e", 0.0642, 0.1213, 0.0348], ["C", "4e", 0.0485, 0.5316, 0.9493], ["C", "4e", 0.2384, 0.1262, 0.4576], ["C", "4e", 0.295, 0.5443, 0.1259], ["C", "4e", 0.4098, 0.0313, 0.6495], ["C", "4e", 0.4634, 0.2432, 0.5334], ["N", "4e", 0.1905, 0.0152, 0.5072], ["N", "4e", 0.3733, 0.1358, 0.5443], ["H", "4e", 0.0135, 0.5117, 0.8108], ["H", "4e", 0.0518, 0.634, 0.9702], ["H", "4e", 0.2768, 0.634, 0.182], ["H", "4e", 0.4188, 0.171, 0.0765], ["H", "4e", 0.4331, 0.7234, 0.8864], ["H", "4e", 0.4719, 0.243, 0.8996], ["H", "4e", 0.5136, 0.0214, 0.7307], ["Se", "4e", 0.1381, 0.2454, 0.3057], ["I", "4e", 0.209, 0.591, 0.5619]], "relaxed_in": "r²SCAN+rVV10", "starting_structure": "a measured one from the Crystallography Open Database"}, "values": {"host_band_gap_eV": 4.94, "stable_charges": [1, 0, -1], "transition_levels": [{"charges": "+1/0", "above_valence_band_eV": 2.99, "below_conduction_band_eV": 1.95}, {"charges": "0/-1", "above_valence_band_eV": 3.72, "below_conduction_band_eV": 1.22}]}, "ground_state": {"method": "r²SCAN+rVV10", "program": "our DFT code", "energy_above_hull_meV_per_atom": 210, "magnetic_order": "none"}, "notes_on_the_results": {"notes": ["VASP then ran DD-RSH-CAM on three of the defect's structures and on the perfect cell, with the atoms held. Those are the states that were stable in r²SCAN or might become so, and the hybrid hasn't tested any other charge. The valence-band top is the perfect cell's highest level, moved by r²SCAN's step from its k-point to the true top, and the gap of 4.9 eV is DD-RSH-CAM's by our DFT code. These values leave out spin–orbit coupling, which narrows the ground state's gap by 0.08 eV. DD-RSH-CAM's share of exact exchange falls from 100% at short range to 26% at long range, which is the inverse of the crystal's electronic permittivity, and is half way between at 0.4 Å. In our tests DD-RSH-CAM gives Cu₂O its measured gap, but makes those of CuCl, CuBr and CuI 0.5 to 0.8 eV too wide.", "As the Fermi level rises through the gap, the defect's charge goes from +1 to 0, then −1. (+1/0) lies 2.99 eV above the valence-band top and 1.95 eV below the conduction-band bottom. (0/−1) lies 3.72 eV above the valence-band top and 1.22 eV below the conduction-band bottom.", "Counting from the valence-band top, the study from r²SCAN+rVV10's energies, in HSE06's gap of 3.5 eV, has (+1/0) at 2.00 eV; (0/−1) at 2.48 eV. That puts (+1/0) 1.55 eV and (0/−1) 1.07 eV below HSE06's conduction-band bottom.", "At a charge of +1, its 2 nearest Cu (at first 2.63 Å away) move about 0.65 Å outwards, and its 3 nearest H (at first 2.93 to 3.15 Å away) move by under 0.05 Å on average. At a charge of 0, with one unpaired electron and 73% of the atoms' spin on two Cu and one I, its 2 nearest Cu (at first 2.63 Å away) move about 0.1 Å inwards, and its 3 nearest H (at first 2.93 to 3.15 Å away) move about 0.05 Å inwards. At a charge of −1, its 2 nearest Cu (at first 2.63 Å away) move about 0.6 Å inwards, and its 3 nearest H (at first 2.93 to 3.15 Å away) move about 0.05 Å inwards."]}, "run_times": {"this_property": ["Our DFT code, r²SCAN DFPT permittivity and Born charges with their ground state (68 atoms, 24 k-points, further k-points of its own for the field's response): 1.7 min on 16 vCPUs (AMD EPYC).", "Our DFT code, RPA@r²SCAN dielectric matrix at one q-point with its ground state (68 atoms, 1 k-point, 3,319 empty bands, 100 eV screening cutoff): 2.6 min on 16 vCPUs (AMD EPYC).", "Our DFT code, DD-RSH-CAM single point (68 atoms, 12 k-points): 6.5 min on 32 vCPUs (Intel Xeon).", "Our DFT code, DD-RSH-CAM's screened stand-in single point with band energies (68 atoms, 12 k-points, bands at 2 k-points): 6.7 min on 32 vCPUs (AMD EPYC).", "Our DFT code, r²SCAN single point, 2 runs (68 atoms): 11 s (12 k-points) and 23 s (48 k-points) on 16 vCPUs (AMD EPYC).", "Our DFT code, r²SCAN single point with band energies, 4 runs (68 atoms): from 15 s (12 k-points, bands at 17 k-points) to 41 s (12 k-points, bands at 63 k-points) on 16 vCPUs (AMD EPYC), summing to 98 s.", "Our DFT code, HSE06 single point with band energies (68 atoms, 12 k-points, bands at 2 k-points): 5.5 min on 32 vCPUs (AMD EPYC).", "Our DFT code, r²SCAN DFPT Γ-point phonons, permittivity and Born charges with their ground state (68 atoms, 24 k-points, further k-points of its own for the field's response): 7.0 min on 16 vCPUs (AMD EPYC).", "pydefect, finite-size charge corrections, 12 runs: 2 to 3 s each on 4 vCPUs (AMD EPYC), summing to 30 s.", "Its runs, timed or not, include those on the perfect crystal, and the semilocal search for the defect's structures."]}}